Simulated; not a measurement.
{"formula": "Na2Ti2As2O", "space_group": "I4/mmm", "property": "relaxed structure and ground state", "method": {"name": "r²SCANh", "program": "dft", "in_general": "The crystal is relaxed with density functional theory in a plane-wave PAW code, using r²SCANh, a hybrid of r²SCAN with a tenth of exact exchange, with spin. DFT starts from a learned potential's guess (PET-MAD or PET-OMat) where that lies near the starting structure, and from the starting structure too where the guess goes far. A few collinear magnetic orders are tried wherever a moment survives, and the relaxation keeps the starting symmetry unless such an order lowers it. All this is at 0 K, for perfectly ordered crystals, without zero-point energy, spin–orbit coupling, a Hubbard U or long-range dispersion forces. Here r²SCAN relaxes each crystal first and searches its magnetic orders. r²SCANh then relaxes it again on a coarser k-mesh, and its energy is corrected to the usual mesh by the change that r²SCAN shows between the two. That leaves an error of about 2 meV per atom in an insulator, and up to 20 in a metal. Where both functionals give a crystal no moments and a gap of over 0.15 eV, and r²SCAN shows that the coarser mesh displaces its structure, that is corrected in the same way."}, "caution": "Some of these results are doubtful; see the notes after them.", "structure": {"cell": {"a": 4.062, "c": 15.207}, "sites": [["Na", "4e", 0, 0, 0.1813], ["Ti", "4c", 0, 0.5, 0], ["As", "4e", 0, 0, 0.382], ["O", "2a", 0, 0, 0]], "relaxed_in": "r²SCANh", "starting_structure": "a calculated one from the Materials Project", "before_relaxation": {"space_group": "I4/mmm", "cell": {"a": 4.07, "c": 15.477}, "sites": [["Na", "4e", 0, 0, 0.182], ["Ti", "4c", 0, 0.5, 0], ["As", "4e", 0, 0, 0.3825], ["O", "2a", 0, 0, 0]]}}, "values": {"volume_Å3_per_atom": 17.92, "density_g_per_cm3": 4.07, "band_gap_eV": 0.47, "least_direct_gap_eV": 0.7, "magnetic_order": "antiferromagnetic", "net_spin_moment_μB_per_formula_unit": 0.0, "largest_atomic_spin_moment_μB": 0.56}, "notes_on_the_results": {"notes": ["Relaxed Na₂Ti₂As₂O: space group I4/mmm, 7 atoms in the primitive cell, 17.92 Å³ per atom, 4.07 g/cm³", "Neighbours: Na has 1 O at 2.76 Å and 5 As (4 at 3.03 and 1 at 3.05 Å) [NaOAs₅ octahedron, angles 71 to 109°]. Ti has 2 O at 2.03 Å (180° apart), 4 As at 2.71 Å and 4 Ti at 2.87 Å [TiO₂As₄ octahedron, angles 83 to 97°]. As has 4 Ti at 2.71 Å and 5 Na (4 at 3.03 and 1 at 3.05 Å). O has 4 Ti at 2.03 Å and 2 Na at 2.76 Å. The shortest Na–Ti distance is 3.42 Å and Na–Na 3.55 Å.", "Formation energy: −1.472 eV per atom, from bcc Na (space group Im-3m), hcp Ti (space group P6_3/mmc), grey As (space group R-3m) and O₂ molecules.", "Magnetism: undecided, since r²SCANh can't rank its best parallel and opposed orders. The results here are for the one that is antiferromagnetic, with no net moment. Spins are opposed in half of the Ti–Ti pairs at 2.87 Å and in half at 4.06 Å. The pairs that O bridges at over 140° are Ti–O–Ti at 4.06 Å (180°), all opposed. The moments within atomic spheres, whose radii are about 0.4 of each atom's shortest bond and so grow with it, are Ti ±0.56; As ±0.07 and 0.00 μB. r²SCAN searched the magnetic orders from nine collinear starts, and its best with opposed spins was then relaxed in r²SCANh, as were parallel spins. In r²SCANh it lies 30 meV per Ti below them, give or take 70 on these k-meshes, which is too little to rank them. The order that can't be ranked against this one has a net moment. Only one of the two has a gap, so they may differ in the state of their orbitals and not just in the coupling of their spins. So that difference isn't given as the energy between orders. In r²SCAN itself, the best order with opposed spins lies 20 meV per Ti below parallel spins. The parallel state has little or no gap there.", "This order shifts atoms by up to 0.04 Å, which is averaged out in the structure above.", "r²SCAN had relaxed the crystal to 17.96 Å³ per atom.", "Band gap (r²SCANh): 0.47 eV, indirect. The least direct gap is 0.70 eV. That is in the zone of the magnetic cell, which is 4 times as large as the crystal's primitive cell and folds its bands. On this structure r²SCAN's gap is 0.22 eV, and its least direct gap is 0.35 eV."]}, "run_times": {"this_calculation": ["The learned potential PET-MAD, first guess at the structure, which DFT may not use (7 atoms): 23 s on 4 vCPUs (AMD EPYC).", "r²SCAN single point, 14 runs: from 4 s (7 atoms, 64 k-points, spin-polarised) to 26 s (7 atoms, 800 k-points, spin-polarised) on 4 vCPUs, summing to 2.9 min.", "r²SCAN single point, 9 runs (spin-polarised): from 6 s (14 atoms, 144 k-points, light settings) to 36 s (28 atoms, 100 k-points) on 16 vCPUs, summing to 2.4 min.", "r²SCAN relaxation (7 atoms, 400 k-points, spin-polarised, 5 steps): 20 s on 4 vCPUs (Intel Xeon 6975P-C).", "r²SCAN relaxation, 2 runs (spin-polarised): 18 s (7 atoms, 800 k-points, 4 steps) and 1.7 min (28 atoms, 100 k-points, 5 steps) on 16 vCPUs.", "r²SCAN relaxation (14 atoms, 392 k-points, spin-polarised, 4 steps): 4 s on one H100 GPU.", "r²SCANh single point (28 atoms, 18 k-points, spin-polarised): 32 s on 32 vCPUs (AMD EPYC).", "r²SCANh single point (28 atoms, 18 k-points, spin-polarised): 45 s on 16 vCPUs (Intel Xeon).", "PBEsol+U single point, 6 runs (spin-polarised): from 6 s (7 atoms, 25 k-points) to 20 s (28 atoms, 9 k-points) on 4 vCPUs, summing to 70 s.", "PBEsol+U search for the lowest filling of the orbitals, 3 runs (spin-polarised, light settings): from 14 s (7 atoms, 25 k-points) to 13 min (28 atoms, 9 k-points) on 4 vCPUs (Intel Xeon), summing to 25 min.", "r²SCANh single point, 2 runs (28 atoms, 18 k-points, spin-polarised): 8.3 to 11 min each on 32 vCPUs.", "r²SCANh single point, 2 runs (7 atoms, 72 k-points, spin-polarised): 38 to 49 s each on 16 vCPUs.", "r²SCANh relaxation (28 atoms, 18 k-points, spin-polarised, 5 steps): 2.6 min on 32 vCPUs (Intel Xeon).", "r²SCANh relaxation (7 atoms, 72 k-points, spin-polarised, 5 steps): 1.9 min on 16 vCPUs (AMD EPYC).", "r²SCAN single point with band energies, 3 runs (28 atoms, 100 k-points, spin-polarised): from 28 s (bands at 58 k-points) to 42 s (bands at 108 k-points) on 16 vCPUs, summing to 1.7 min.", "r²SCANh single point with band energies, 2 runs (28 atoms, 18 k-points, spin-polarised): 85 s (bands at 7 k-points) and 89 s (bands at 14 k-points) on 32 vCPUs.", "r²SCANh single point with band energies (28 atoms, 18 k-points, bands at 7 k-points, spin-polarised): 8.2 min on 32 vCPUs (AMD EPYC).", "Together these used 22 vCPU-hours and 4 s of an H100."]}}